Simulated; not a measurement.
{"property": "how strain changes a hop's barrier", "host": "β-Ga2O3", "formula": "Ga2O3", "defect": "an interstitial Sn", "symbol": "Sn_i", "method": "Plane-wave PAW DFT, in a supercell of 170 sites with one k-point away from Γ, Gaussian smearing of 0.01 eV and no symmetry, at 0 K and without vibrations, dispersion or spin–orbit coupling. The starts are the lowest form and the highest saddle of the lowest path for long-range travel that a search with elastic bands had found in r²SCAN, without strain and with an older build. r²SCAN relaxed the atoms to 0.005 eV/Å without strain, and to 0.01 at each strain of the series. The saddle, to twice those forces, came from a minimum-mode search that tested its curvature and order once but not its ends, and was mostly followed by relaxations across that mode and our own Newton steps along it. HSE06 and PBEsol each moved the atoms again, without strain. Each method has its own lattice and elastic constants, and its cutoff's middle is 570 eV in r²SCAN, 510 eV in HSE06 and 510 eV in PBEsol. Each relaxed cell was searched for lower electronic states. A strained one starts from the unstrained structure and magnetic order, so another form may come lower under strain. Dipoles come from the stress less the perfect supercell's, averaged over the defect's own symmetry. Charged formation energies have Kumagai and Oba's correction, with r²SCAN's static permittivity and its slope in the strain. Their dipoles take the band edge's own slope, in place of the program's estimated offset. A barrier is a plain difference of energies.", "known_error": "This kind missed its check against measurements. The main methods missed five measured migration volumes, all small, by 93% of their mean size on average. Only one was in a host with a gap, germanium, where r²SCAN has the right sign but over twice the size. No saddle's anisotropy was checked. A migration volume can depend on the supercell's size, mostly in oxides and Ge. In r²SCAN a larger supercell changed 13 of 77 migration volumes by over 10% and 0.5 Å³, with a median of 19% among those. Ten of them were among the 32 in oxides, and two among the five in Ge.", "definitions": "Strain and stress are positive in tension. The conventional cell's a lies along x and its b in the plane of x and y, and tensors are listed as xx, yy, zz, yz, xz and xy. The elastic dipole is minus the formation energy's slope in the strain, with the atoms' chemical potentials fixed. The relaxation volume is that energy's slope in the pressure, where 1 Å³ is 6.24 meV/GPa. It's the crystal's change of volume at a fixed number of sites. An atom's listed neighbours are only its nearest, and may leave out bonds that are over about a tenth longer. A charged defect's values depend on where its electrons go, and have the Fermi level tied to the valence band's top unless they name the conduction band. Where a strain splits either edge, dipoles and slopes take its mean. The barrier is the saddle's energy over the lowest form's, which needn't lie beside it, and leaves out the defect's formation. The migration dipole is the saddle's less the mean over the lowest form's orientations, and a positive migration volume means that pressure raises the barrier. Under biaxial strain the crystal is a film on the named plane with a free face, and under uniaxial stress a bar along the named direction with free sides, both by linear elasticity.", "notes": ["Another form lay within 0.15 eV of the lowest, and could fall below it under strain.", "This charge needn't be the stable one at a given Fermi level.", "The series changes the barrier by more than the margin at which the search met another saddle on this path. No such rival was strained, so at the larger strains this needn't be the barrier to travel.", "Without strain, one such path runs only along one line, or any equivalent one, and the search found none as low that spreads further."], "host_crystal": {"space_group": "C2/m", "a_b_c_Å": {"r²SCAN": [12.256, 3.04, 5.809], "HSE06": [12.279, 3.042, 5.808], "PBEsol": [12.279, 3.047, 5.81]}, "β_in_r²SCAN_degrees": 103.8, "volume_per_atom_Å3": {"r²SCAN": 10.51, "HSE06": 10.53, "PBEsol": 10.56}, "bulk_modulus_GPa": {"r²SCAN": 181, "HSE06": 181, "PBEsol": 168}, "elastic_constants_in_r²SCAN_GPa": {"C11": 243, "C12": 126, "C13": 138, "C15": -20, "C22": 355, "C23": 84, "C25": 13, "C33": 355, "C35": 9, "C44": 55, "C46": 19, "C55": 74, "C66": 99}, "band_gap_eV": {"r²SCAN": 3.02, "HSE06": 4.19, "PBEsol": 2.23}, "gap_under_pressure_meV_per_GPa": {"r²SCAN": 45.0, "HSE06": 46.3, "PBEsol": 45.6}}, "lowest_form": {"charge": 2, "net_spin_μB": 0, "structure_in_r²SCAN": {"point_group_within_0.1_Å": "m", "in_words": "One Sn lies between the sites, with 4 O at 2.06 to 2.13 Å, 1 Ga at 2.45 Å and 1 Ga at 2.81 Å. One Ga lies between the sites, with 4 O at 1.83 to 2.07 Å and 1 Sn at 2.45 Å. A site of Ga, which in the perfect crystal has 6 neighbours at a mean 2.00 Å, is empty, with 6 O at 2.23 to 2.49 Å from its middle. The host's other largest moves are O by 0.55 Å, O by 0.55 Å, Ga by 0.49 Å and O by 0.37 Å.", "nearest_atoms_Å": ["Ga 0.90 0.00 -0.80", "Sn -0.91 0.00 0.85", "O 2.27 0.00 0.41", "O 0.23 -1.64 -1.55", "O 0.23 1.63 -1.56", "O -0.50 1.93 1.43", "O -0.49 -1.93 1.44", "O 2.29 -0.01 -2.33", "O -2.23 -0.01 -0.76", "O -2.65 -0.01 2.09", "Ga -3.69 -0.02 0.46"]}, "Bader_charges_and_volumes_in_r²SCAN": "Sn +1.72 e and 13.8 Å³; Ga +1.58 e and 8.9 Å³; the perfect host's Ga +1.99 e and 7.7 Å³; the perfect host's O -1.33 e and 12.4 Å³", "elastic_dipole_eV": {"r²SCAN": [25.7, 30.3, 30.4, 0.0, 5.0, 0.0], "HSE06": [26.1, 30.2, 30.3, 0.0, 5.3, 0.0], "PBEsol": [23.7, 28.2, 29.0, 0.0, 4.6, 0.0]}, "relaxation_volume_Å3": {"r²SCAN": 25.2, "HSE06": 25.3, "PBEsol": 25.2}, "relaxation_volume_with_the_Fermi_level_at_the_conduction_band_Å3": {"r²SCAN": 39.6, "HSE06": 40.1, "PBEsol": 39.9}}, "saddle": {"charge": 2, "net_spin_μB": 0, "structure_in_r²SCAN": {"point_group_within_0.1_Å": "1", "in_words": "One Sn lies between the sites, with 3 O at 1.96 to 2.10 Å, 1 Ga at 2.54 Å and 1 Ga at 2.69 Å. One O has 2 Ga at 1.85 to 1.89 Å and 1 Sn at 1.96 Å, and lies 0.53 Å from a site of O, which in the perfect crystal has 3 neighbours at a mean 1.91 Å. The host's other largest moves are Ga by 0.81 Å, Ga by 0.65 Å, Ga by 0.40 Å and O by 0.34 Å.", "nearest_atoms_Å": ["O 0.48 0.58 -0.63", "Sn -0.48 -0.58 0.63", "Ga 0.66 2.23 -1.43", "Ga 0.99 -0.79 -1.82", "O -2.45 -0.97 0.91", "O 0.31 -2.43 0.01", "Ga 0.99 0.52 2.38", "Ga 0.88 -2.56 1.83", "Ga -2.91 -0.97 -0.97"]}, "Bader_charges_and_volumes_in_r²SCAN": "Sn +1.53 e and 14.7 Å³; O -1.31 e and 11.8 Å³", "elastic_dipole_eV": {"r²SCAN": [31.7, 20.3, 39.0, -2.1, 2.2, -1.2], "HSE06": [31.5, 20.1, 40.6, -1.7, 3.1, -1.2], "PBEsol": [30.1, 19.4, 32.7, -2.5, 0.9, -0.7]}, "relaxation_volume_Å3": {"r²SCAN": 27.0, "HSE06": 27.3, "PBEsol": 26.5}, "relaxation_volume_with_the_Fermi_level_at_the_conduction_band_Å3": {"r²SCAN": 41.4, "HSE06": 42.1, "PBEsol": 41.1}}, "hop": {"largest_moves_between_its_ends": "Sn by (-0.1, 0.8, 0.9) Å, Ga by (0.7, 0.1, 1.0) Å and Ga by (-0.8, -0.2, 0.6) Å", "barrier_eV": {"r²SCAN": 1.17, "HSE06": 1.11, "PBEsol": 1.04}, "migration_dipole_eV": {"r²SCAN": [6.0, -10.0, 8.7, -2.1, -2.8, -1.2], "HSE06": [5.4, -10.1, 10.3, -1.7, -2.2, -1.2], "PBEsol": [6.4, -8.8, 3.8, -2.5, -3.7, -0.7]}, "migration_volume_Å3": {"r²SCAN": 1.8, "HSE06": 2.0, "PBEsol": 1.3}, "slopes_of_the_barrier": {"meV_per_%_of_biaxial_strain": {"(0 0 1)": {"r²SCAN": 99, "HSE06": 113, "PBEsol": 54}}, "meV_per_%_of_strain_under_uniaxial_stress": {"[1 0 0]": {"r²SCAN": -51, "HSE06": -44, "PBEsol": -64}}}, "classical_rates_with_an_assumed_prefactor_of_1e13_per_s": {"at_400_°C": {"log10_of_hops_per_s": {"r²SCAN": 4.3, "HSE06": 4.7, "PBEsol": 5.2}, "factor_at_1_GPa_of_pressure": {"r²SCAN": 0.82, "HSE06": 0.81, "PBEsol": 0.87}, "range_of_the_methods_in_decades": 1.0}, "at_1000_°C": {"log10_of_hops_per_s": {"r²SCAN": 8.4, "HSE06": 8.6, "PBEsol": 8.9}, "factor_at_1_GPa_of_pressure": {"r²SCAN": 0.9, "HSE06": 0.89, "PBEsol": 0.93}, "range_of_the_methods_in_decades": 0.5}}}, "agreement_of_the_methods": "Each of the defect's volumes and slopes has 3 methods. Of the 7 that aren't close to zero, they agree on every sign, and their range is a median 3% of the largest size.", "series_in_r²SCAN": {"hydrostatic_pressure": {"volume_change_%": [-1.5, 0.0, 1.5], "pressure_GPa": [2.8, 0.0, -2.63], "lowest_form": {"mean_distance_from_Sn_to_its_4_nearest_O_Å": [2.078, 2.084, 2.09]}, "saddle": {"mean_distance_from_Sn_to_its_3_nearest_O_Å": [2.027, 2.031, 2.036]}, "barrier_eV": [1.199, 1.168, 1.138]}, "biaxial_strain_on_(0 0 1)": {"strain_%": [-2.0, -1.0, 0.0, 1.0, 2.0], "stress_GPa": [-6.97, -3.54, 0.0, 3.55, 7.05], "volume_change_per_unit_strain": 1.37, "lowest_form": {"mean_distance_from_Sn_to_its_4_nearest_O_Å": [2.08, 2.081, 2.084, 2.088, 2.093]}, "saddle": {"mean_distance_from_Sn_to_its_3_nearest_O_Å": [2.003, 2.015, 2.031, 2.056, 2.097]}, "barrier_eV": [1.042, 1.088, 1.168, 1.285, 1.426]}, "uniaxial_stress_along_[1 0 0]": {"strain_%": [-1.0, 0.0, 1.0], "stress_GPa": [-1.54, 0.0, 1.56], "volume_change_per_unit_strain": 0.38, "lowest_form": {"mean_distance_from_Sn_to_its_4_nearest_O_Å": [2.085, 2.084, 2.083]}, "saddle": {"mean_distance_from_Sn_to_its_3_nearest_O_Å": [2.025, 2.031, 2.035]}, "barrier_eV": [1.221, 1.168, 1.118]}}, "run_times": ["r²SCAN relaxation and search for lower states of the perfect supercell, in the DFT code (170 atoms): 139 s on 8 vCPUs (AMD EPYC).", "r²SCAN relaxation and search for lower states, in the DFT code (171 atoms): 239 s on 8 vCPUs (Intel Xeon).", "r²SCAN relaxations and searches for lower states under strain of the perfect supercell, in the DFT code, 3 runs (170 atoms): 254 to 506 s each on 8 vCPUs (AMD EPYC).", "r²SCAN relaxations and searches for lower states under strain, in the DFT code (171 atoms): 1,021 s on 8 vCPUs (AMD EPYC).", "r²SCAN saddle search and search for lower states, in the DFT code (171 atoms): 1,511 s on 8 vCPUs (Intel Xeon).", "r²SCAN saddle searches and searches for lower states under strain, in the DFT code (171 atoms): 3,244 s on 8 vCPUs (AMD EPYC).", "HSE06 relaxation and search for lower states of the perfect supercell, in the DFT code (170 atoms): 29 s on one H200.", "HSE06 relaxation and search for lower states, in the DFT code (171 atoms): 1,771 s on 16 vCPUs (AMD EPYC 9755).", "HSE06 saddle search and search for lower states, in the DFT code (171 atoms): 2,463 s on 16 vCPUs (AMD EPYC 9755).", "PBEsol relaxation and search for lower states of the perfect supercell, in the DFT code (170 atoms): 99 s on 8 vCPUs (AMD EPYC).", "PBEsol relaxation and search for lower states, in the DFT code (171 atoms): 104 s on 8 vCPUs (AMD EPYC).", "PBEsol saddle search and search for lower states, in the DFT code (171 atoms): 614 s on 8 vCPUs (AMD EPYC)."]}